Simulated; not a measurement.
{"formula": "SrSn", "space_group": "Cmcm", "property": "surface energy and work function", "of": {"face": "(0 1 0)", "termination": "Sr, with Sn at 0.68 Å beneath it as cut"}, "method": {"name": "r²SCAN on a slab", "program": "dft", "known_error": "In our r²SCAN tests, work functions were 0.2 eV too low on average and up to 0.7 (37 faces of 16 crystals), and five elements' mean surface energies within 21% of measurement; compounds' are untested."}, "notes": ["The surface stress is rough: in our test on one face of a metal, it went from 0.8 to 1.9 N/m with the mesh and the thickness.", "The cut breaks 8.7 Sr–Sn (3.46 Å) bonds per nm², for the two new faces together.", "The slab is bare and stoichiometric. A learned potential (PET-OMat) chose its cut and starting positions, from which r²SCAN relaxed it. A reconstruction may have been missed, and no other thickness was tried.", "The values leave out spin–orbit coupling."], "caution": "Some of these results are doubtful; see the notes after them.", "values": {"surface_energy_J_per_m2": 0.39, "work_function_eV": 2.01, "tensile_surface_stress_averaged_over_directions_N_per_m": 0.4, "outer_atoms_move_out_from_slab_middle_A": {"Sr": -0.11}}, "structure": {"cell": {"a": 5.095, "b": 12.083, "c": 4.533}, "sites": [["Sr", "4c", 0, 0.135, 0.25], ["Sn", "4c", 0, 0.4212, 0.25]], "relaxed_in": "r²SCAN", "starting_structure": "a measured one from the Crystallography Open Database", "slab": {"atoms": 12, "thickness_A": 18.1, "surface_cell": {"a": 4.53, "b": 5.09, "gamma": 90.0}}}, "ground_state": {"method": "r²SCAN", "program": "dft", "energy_above_hull_meV_per_atom": 0, "magnetic_order": "none"}, "notes_on_the_results": {"notes": ["The atoms of so soft a crystal can stay where the learned potential left them, with forces under the limit, so the outer atoms' moves are unsure."]}, "run_times": {"this_property": ["The learned potential PET-OMat, first guess at the structure, which DFT may not use (4 atoms): 16 s on 4 vCPUs (AMD EPYC).", "The learned potential PET-OMat, screening and relaxations of candidate slabs, 3 runs (at most 112 atoms): from 21 s (1 face) to 76 s (13 faces) on 16 vCPUs, summing to 2.0 min.", "r²SCAN relaxation in a fixed cell, 4 runs (cell with vacuum): from 17 s (12 atoms, 48 k-points, 5 steps) to 65 s (24 atoms, 24 k-points, 4 steps) on 16 vCPUs (AMD EPYC), summing to 2.0 min.", "r²SCAN single point, 5 runs: from 11 s (12 atoms, 108 k-points, cell with vacuum) to 85 s (24 atoms, 54 k-points, cell with vacuum) on 16 vCPUs (AMD EPYC), summing to 2.4 min.", "r²SCAN single point, 3 runs (4 atoms): from 19 s (1,815 k-points) to 30 s (1,512 k-points) on 4 vCPUs (AMD EPYC), summing to 69 s.", "Together these used 1.8 vCPU-hours.", "These runs were for 4 cuts of its faces together."]}}